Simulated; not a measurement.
{"formula": "Tl2PbCu(NO2)6", "space_group": "Fmmm", "property": "band gap", "method": {"name": "HSE06, without phonons or spin–orbit coupling, but for the values that name the coupling", "program": "dft", "known_error": "In our tests on nine magnetic oxides of copper, HSE06's gap was always wider than the measured one, by 1.4 eV on average."}, "notes": ["The least direct gap is taken within one spin.", "HSE06's band edges were sought on its k-mesh, at points where the ground state's bands lie at or near their edges, and where its own levels pointed to a narrower gap. So a place that symmetry doesn't fix is usually taken from those bands, and is only rough.", "That is with the moments along c, and is only an estimate, since a magnet's band edges may be other states in the two methods.", "Coordinates of k are in the reciprocal axes of the conventional cell.", "The remaining notes are on the crystal's structure and ground state.", "r²SCAN can choose the wrong magnetic order, or give one to a crystal that really has none."], "caution": "The crystal's structure or ground state is in some doubt; see the notes after the results.", "values": {"band_gap_eV": 2.19, "gap_type": "indirect", "valence_top_at": "zone-boundary point k = (0, 0, 1)", "conduction_bottom_at": "zone-boundary point k = (0.5, 0.5, 0.5)", "least_direct_gap_eV": 2.34, "least_direct_gap_at": "near k = (0.54, 0.56, 0)", "band_gap_with_spin_orbit_eV": 2.17, "sizes_of_the_largest_moments_within_atomic_spheres_μB": {"Cu": 0.66}}, "structure": {"cell": {"a": 10.504, "b": 10.538, "c": 11.065}, "sites": [["Tl", "8f", 0.25, 0.25, 0.25], ["Pb", "4a", 0, 0, 0], ["Cu", "4b", 0, 0, 0.5], ["N", "8g", 0.3063, 0, 0], ["N", "8h", 0, 0.3061, 0], ["N", "8i", 0, 0, 0.2898], ["O", "16m", 0, 0.1009, 0.2302], ["O", "16n", 0.2457, 0, 0.0964], ["O", "16o", 0.1015, 0.2457, 0]], "relaxed_in": "r²SCAN", "starting_structure": "a measured one from the Crystallography Open Database"}, "ground_state": {"method": "r²SCAN", "program": "dft", "energy_above_hull_meV_per_atom": 130, "band_gap_eV": 0.43, "band_gap_with_spin_orbit_eV": 0.41, "magnetic_order": "ferromagnetic", "kind_of_order_is_decided_in_this_method": false}, "notes_on_the_results": {"notes": ["Both edges belong to the minority spin.", "The gap with spin–orbit coupling is HSE06's, less the 0.02 eV that the coupling takes from the gap in r²SCAN on this structure.", "The coupling changes the ground state's gap, and its direct gaps on average, by so little that the bands are taken not to be inverted by it.", "The remaining notes are on the crystal's structure and ground state.", "The crystal's relaxation began in space group Fm-3 with 22 atoms in the primitive cell, and didn't keep that symmetry.", "The magnetic order is undecided, since the lowest states are too close to rank with confidence. The spins lie 7.4 Å or more apart and hardly couple, so they would be paramagnetic at all but the lowest temperatures."]}, "run_times": {"this_property": ["HSE06 single point with band energies (22 atoms, 3×3×3 k-mesh, bands at 6 k-points, spin-polarised): 80 s on 16 vCPUs (AMD EPYC)."]}}